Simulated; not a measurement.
{"formula": "Pd8Au2S", "space_group": "P-1", "property": "plasma frequency and Fermi velocity", "method": {"name": "r²SCAN", "program": "The DFT code and BoltzTraP2 26.3.1", "known_error": "In our tests on 28 metals, its plasma frequencies missed the measured ones by 13% in the median and were mostly too high, most of all in the magnets Fe and FeSn, at 1.7 and 2.6 times the measured."}, "notes": ["BoltzTraP2 interpolated the bands from 5084 irreducible k-points. The sums over the Fermi surface are at 300 K, without spin–orbit coupling. The plasma frequency is Drude's, unscreened. All electrons are taken to have one mean free path λ, which isn't calculated. Correlations that make electrons heavier are left out."], "values": {"plasma_frequency_eV": 3.52, "rms_fermi_velocity_1e5_m_per_s": 3.86, "resistivity_times_mean_free_path_1e-16_ohm_m2": 16.2, "lowest_plasma_frequency_eV": 3.39, "highest_plasma_frequency_eV": 3.72, "resistivity_times_mean_free_path_along_best_axis_1e-16_ohm_m2": 14.6, "resistivity_times_mean_free_path_along_worst_axis_1e-16_ohm_m2": 17.6}, "structure": {"cell": {"a": 4.945, "b": 5.523, "c": 7.599, "alpha": 109.53, "beta": 91.05, "gamma": 115.83}, "sites": [["Pd", "2i", 0.0313, 0.431, 0.1679], ["Pd", "2i", 0.17, 0.0094, 0.2771], ["Pd", "2i", 0.2372, 0.7965, 0.5487], ["Pd", "2i", 0.4678, 0.2114, 0.9421], ["Au", "2i", 0.3705, 0.3977, 0.6507], ["S", "1a", 0, 0, 0]], "relaxed_in": "r²SCAN", "starting_structure": "a calculated one from the Alexandria database"}, "ground_state": {"method": "r²SCAN", "program": "dft", "energy_above_hull_meV_per_atom": 17, "magnetic_order": "none"}, "notes_on_the_results": {"notes": ["The plasma frequency is 3.72 eV at 18° from [1−10], 3.45 at 24° from [110] and 3.39 at 12° from [111], with a root mean square of 3.52. On their own k-mesh, these sums have 0.50 states per eV and atom at the Fermi level.", "The resistivity times λ is 14.6 × 10⁻¹⁶ Ω m² at 10° from [1−10], 16.6 at 16° from [110] and 17.6 at 5° from the normal to the ab plane, with a harmonic mean of 16.2."]}, "run_times": {"this_property": ["r²SCAN single point with band energies, 13 runs (11 atoms, 280 k-points): from 16 s (bands at 626 k-points) to 72 s (bands at 320 k-points) on 16 vCPUs, summing to 8.7 min.", "BoltzTraP2, band interpolation and Boltzmann transport, 3 runs (11 atoms, 7 bands): from 4 s (217 irreducible k-points) to 11 s (1,732 irreducible k-points) on 4 vCPUs (Intel Xeon), summing to 20 s.", "BoltzTraP2, band interpolation and Boltzmann transport (11 atoms, 7 bands, 5,084 irreducible k-points): 57 s on 32 vCPUs (AMD EPYC).", "Together these used 2.8 vCPU-hours."]}}